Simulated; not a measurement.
{"series": "on α-cristobalite SiO₂(101) with 4.9 single silanols per nm²: NiL₂ binds at O–H and loses L as HL", "what_changes": "the ligand L", "about": "These values are gathered from the members' own records, and the series may have further members that aren't given here. A pair of members is compared in the methods that have both. The methods disagree on it if two put it in opposite orders, each by more than any stated margin, and it's otherwise too close to tell if one is within that margin. Signs are counted likewise. A percentage is null where the mean size is within the margin. Agreement between methods doesn't show that they're right.", "quantities": [{"quantity": "the barrier from the lowest earlier minimum on the surface to the saddle, in eV"}, {"quantity": "the largest rise on the whole way from the reactants to the products, any desorption included, in eV", "methods_and_checks": ["Plane-wave PAW DFT on slabs in the DFT code, with no zero-point terms. A learned potential proposed the structures, r²SCAN+rVV10 converged them, and any other method is a single point on those. This sort of step missed our check against measurements. Against 4 measured apparent activation energies, of silanes with silica's OH and of water with Al–CH₃, with zero-point terms added, r²SCAN+rVV10 was off by 0.27 eV on average (31% of their mean size), and too low in 2. On the same structures the error was 0.26 eV (30%) in HSE06-D3(BJ), 0.28 eV (33%) in rev-vdW-DF2, 0.48 eV (56%) in RPBE. Of 5 differences over 0.3 eV between those cases, r²SCAN+rVV10 had the right sign in 3, and was off by 0.45 eV (55%) on average. One reference was measured in supercritical CO₂, and one is our slope through two measured rates. No barrier of a metal precursor, or on a nitride, was checked. As a rough test of energies, one molecule's ligand exchanges in r²SCAN+rVV10 released this share of a whole cycle's measured heat, which includes the film's condensation: 72% for Al₂O₃. RPBE has no dispersion term, so can put a state that dispersion binds, as it does a large adsorbed molecule, far too high. The methods' agreement is therefore also counted without it."], "members": [{"member": "Cp", "r²SCAN+rVV10": 1.29, "HSE06-D3(BJ)": 1.13, "rev-vdW-DF2": 1.15, "RPBE": 1.5}, {"member": "EtCp", "note": "Its own record lists a doubt.", "r²SCAN+rVV10": 1.17, "HSE06-D3(BJ)": 1.04, "rev-vdW-DF2": 1.01, "RPBE": 1.72, "ωB97M-V": 1.07}, {"member": "acac", "note": "Its own record lists a doubt.", "r²SCAN+rVV10": 1.52, "HSE06-D3(BJ)": 1.17, "rev-vdW-DF2": 2.03, "RPBE": 1.3, "ωB97M-V": 1.24}, {"member": "dmamp", "note": "Its own record lists a doubt.", "r²SCAN+rVV10": 1.55, "HSE06-D3(BJ)": 1.18, "rev-vdW-DF2": 2.03, "RPBE": 1.08, "ωB97M-V": 1.36}, {"member": "dmap", "note": "Its own record lists a doubt.", "r²SCAN+rVV10": 1.7, "HSE06-D3(BJ)": 1.42, "rev-vdW-DF2": 2.02, "RPBE": 0.81, "ωB97M-V": 1.7}, {"member": "iPr-amd", "note": "Its own record lists a doubt.", "r²SCAN+rVV10": 1.28, "HSE06-D3(BJ)": 1.25, "rev-vdW-DF2": 1.43, "RPBE": 0.92, "ωB97M-V": 1.5}], "agreement": {"margin": 0.03, "all methods but RPBE": {"on_each_member's_sign": {"agree": 6, "disagree": 0}, "on_each_pair's_order": {"agree": 9, "disagree": 2, "too_close_to_tell": 4}}, "all methods": {"on_each_member's_sign": {"agree": 6, "disagree": 0}, "on_each_pair's_order": {"agree": 0, "disagree": 15}}, "HSE06-D3(BJ) against r²SCAN+rVV10": {"on_each_member's_sign": {"agree": 6, "disagree": 0}, "on_each_pair's_order": {"agree": 11, "disagree": 2, "too_close_to_tell": 2}, "mean_difference": -0.22, "mean_absolute_difference_as_percent_of_the_mean_size": 15.5, "mean_absolute_difference_in_changes_between_members_as_percent_of_their_mean_size": 67.2}, "rev-vdW-DF2 against r²SCAN+rVV10": {"on_each_member's_sign": {"agree": 6, "disagree": 0}, "on_each_pair's_order": {"agree": 11, "disagree": 0, "too_close_to_tell": 4}, "mean_difference": 0.193, "mean_absolute_difference_as_percent_of_the_mean_size": 20.7, "mean_absolute_difference_in_changes_between_members_as_percent_of_their_mean_size": 145.8}, "ωB97M-V against r²SCAN+rVV10": {"on_each_member's_sign": {"agree": 5, "disagree": 0}, "on_each_pair's_order": {"agree": 7, "disagree": 2, "too_close_to_tell": 1}, "mean_difference": -0.07, "mean_absolute_difference_as_percent_of_the_mean_size": 10.9, "mean_absolute_difference_in_changes_between_members_as_percent_of_their_mean_size": 89.5}, "RPBE against r²SCAN+rVV10": {"on_each_member's_sign": {"agree": 6, "disagree": 0}, "on_each_pair's_order": {"agree": 2, "disagree": 11, "too_close_to_tell": 2}, "mean_difference": -0.197, "mean_absolute_difference_as_percent_of_the_mean_size": 31.7, "mean_absolute_difference_in_changes_between_members_as_percent_of_their_mean_size": 254.2}}}, {"quantity": "the saddle's energy from the gas, in eV", "methods_and_checks": ["Plane-wave PAW DFT on slabs in the DFT code, with no zero-point terms. A learned potential proposed the structures, r²SCAN+rVV10 converged them, and any other method is a single point on those. This sort of step missed our check against measurements. Against 4 measured apparent activation energies, of silanes with silica's OH and of water with Al–CH₃, with zero-point terms added, r²SCAN+rVV10 was off by 0.27 eV on average (31% of their mean size), and too low in 2. On the same structures the error was 0.26 eV (30%) in HSE06-D3(BJ), 0.28 eV (33%) in rev-vdW-DF2, 0.48 eV (56%) in RPBE. Of 5 differences over 0.3 eV between those cases, r²SCAN+rVV10 had the right sign in 3, and was off by 0.45 eV (55%) on average. One reference was measured in supercritical CO₂, and one is our slope through two measured rates. No barrier of a metal precursor, or on a nitride, was checked. As a rough test of energies, one molecule's ligand exchanges in r²SCAN+rVV10 released this share of a whole cycle's measured heat, which includes the film's condensation: 72% for Al₂O₃. RPBE has no dispersion term, so can put a state that dispersion binds, as it does a large adsorbed molecule, far too high. The methods' agreement is therefore also counted without it."], "members": [{"member": "Cp", "note": "The program warned of one of its states in rev-vdW-DF2.", "r²SCAN+rVV10": 0.34, "HSE06-D3(BJ)": 0.29, "rev-vdW-DF2": 0.46, "RPBE": 1.5}, {"member": "EtCp", "note": "Its own record lists a doubt.", "r²SCAN+rVV10": 0.05, "HSE06-D3(BJ)": 0.05, "rev-vdW-DF2": 0.21, "RPBE": 1.72, "ωB97M-V": 0.21}, {"member": "acac", "note": "Its own record lists a doubt.", "r²SCAN+rVV10": -0.34, "HSE06-D3(BJ)": -0.58, "rev-vdW-DF2": -0.07, "RPBE": 1.3, "ωB97M-V": -0.47}, {"member": "dmamp", "note": "Its own record lists a doubt.", "r²SCAN+rVV10": -1.34, "HSE06-D3(BJ)": -1.63, "rev-vdW-DF2": -0.5, "RPBE": 0.91, "ωB97M-V": -1.5}, {"member": "dmap", "note": "Its own record lists a doubt.", "r²SCAN+rVV10": -1.46, "HSE06-D3(BJ)": -1.71, "rev-vdW-DF2": -0.65, "RPBE": 0.58, "ωB97M-V": -1.61}, {"member": "iPr-amd", "note": "Only a part of the step has a saddle."}], "agreement": {"margin": 0.03, "all methods but RPBE": {"on_each_member's_sign": {"agree": 5, "disagree": 0}, "on_each_pair's_order": {"agree": 10, "disagree": 0}}, "all methods": {"on_each_member's_sign": {"agree": 2, "disagree": 3}, "on_each_pair's_order": {"agree": 9, "disagree": 1}}, "HSE06-D3(BJ) against r²SCAN+rVV10": {"on_each_member's_sign": {"agree": 5, "disagree": 0}, "on_each_pair's_order": {"agree": 10, "disagree": 0}, "mean_difference": -0.166, "mean_absolute_difference_as_percent_of_the_mean_size": 23.5, "mean_absolute_difference_in_changes_between_members_as_percent_of_their_mean_size": 15.6}, "rev-vdW-DF2 against r²SCAN+rVV10": {"on_each_member's_sign": {"agree": 5, "disagree": 0}, "on_each_pair's_order": {"agree": 10, "disagree": 0}, "mean_difference": 0.44, "mean_absolute_difference_as_percent_of_the_mean_size": 62.3, "mean_absolute_difference_in_changes_between_members_as_percent_of_their_mean_size": 41.9}, "ωB97M-V against r²SCAN+rVV10": {"on_each_member's_sign": {"agree": 4, "disagree": 0}, "on_each_pair's_order": {"agree": 6, "disagree": 0}, "mean_difference": -0.07, "mean_absolute_difference_as_percent_of_the_mean_size": 18.8, "mean_absolute_difference_in_changes_between_members_as_percent_of_their_mean_size": 17.7}, "RPBE against r²SCAN+rVV10": {"on_each_member's_sign": {"agree": 2, "disagree": 3}, "on_each_pair's_order": {"agree": 9, "disagree": 1}, "mean_difference": 1.75, "mean_absolute_difference_as_percent_of_the_mean_size": 248.2, "mean_absolute_difference_in_changes_between_members_as_percent_of_their_mean_size": 51.7}}}, {"quantity": "the adsorption energy, in eV", "methods_and_checks": ["Plane-wave PAW DFT on slabs in the DFT code, with no zero-point terms. A learned potential proposed the structures, r²SCAN+rVV10 converged them, and any other method is a single point on those. This sort of step missed our check against measurements. Against 4 measured apparent activation energies, of silanes with silica's OH and of water with Al–CH₃, with zero-point terms added, r²SCAN+rVV10 was off by 0.27 eV on average (31% of their mean size), and too low in 2. On the same structures the error was 0.26 eV (30%) in HSE06-D3(BJ), 0.28 eV (33%) in rev-vdW-DF2, 0.48 eV (56%) in RPBE. Of 5 differences over 0.3 eV between those cases, r²SCAN+rVV10 had the right sign in 3, and was off by 0.45 eV (55%) on average. One reference was measured in supercritical CO₂, and one is our slope through two measured rates. No barrier of a metal precursor, or on a nitride, was checked. As a rough test of energies, one molecule's ligand exchanges in r²SCAN+rVV10 released this share of a whole cycle's measured heat, which includes the film's condensation: 72% for Al₂O₃. RPBE has no dispersion term, so can put a state that dispersion binds, as it does a large adsorbed molecule, far too high. The methods' agreement is therefore also counted without it."], "members": [{"member": "Cp", "r²SCAN+rVV10": -0.67, "HSE06-D3(BJ)": -0.71, "rev-vdW-DF2": -0.57, "RPBE": 0.17}, {"member": "EtCp", "note": "Its own record lists a doubt.", "r²SCAN+rVV10": -0.84, "HSE06-D3(BJ)": -0.9, "rev-vdW-DF2": -0.73, "RPBE": 0.35, "ωB97M-V": -0.86}, {"member": "acac", "note": "Its own record lists a doubt.", "r²SCAN+rVV10": -1.39, "HSE06-D3(BJ)": -1.45, "rev-vdW-DF2": -1.24, "RPBE": 0.18, "ωB97M-V": -1.43}, {"member": "dmamp", "note": "Its own record lists a doubt.", "r²SCAN+rVV10": -1.83, "HSE06-D3(BJ)": -1.88, "rev-vdW-DF2": -1.65, "RPBE": -0.17, "ωB97M-V": -1.86}, {"member": "dmap", "note": "Its own record lists a doubt.", "r²SCAN+rVV10": -1.8, "HSE06-D3(BJ)": -1.85, "rev-vdW-DF2": -1.66, "RPBE": -0.23, "ωB97M-V": -1.81}, {"member": "iPr-amd", "note": "Its own record lists a doubt.", "r²SCAN+rVV10": -1.48, "HSE06-D3(BJ)": -1.37, "rev-vdW-DF2": -1.91, "RPBE": 0.22, "ωB97M-V": -1.42}], "agreement": {"margin": 0.03, "all methods but RPBE": {"on_each_member's_sign": {"agree": 6, "disagree": 0}, "on_each_pair's_order": {"agree": 11, "disagree": 3, "too_close_to_tell": 1}}, "all methods": {"on_each_member's_sign": {"agree": 2, "disagree": 4}, "on_each_pair's_order": {"agree": 8, "disagree": 6, "too_close_to_tell": 1}}, "HSE06-D3(BJ) against r²SCAN+rVV10": {"on_each_member's_sign": {"agree": 6, "disagree": 0}, "on_each_pair's_order": {"agree": 13, "disagree": 1, "too_close_to_tell": 1}, "mean_difference": -0.025, "mean_absolute_difference_as_percent_of_the_mean_size": 4.6, "mean_absolute_difference_in_changes_between_members_as_percent_of_their_mean_size": 10.4}, "rev-vdW-DF2 against r²SCAN+rVV10": {"on_each_member's_sign": {"agree": 6, "disagree": 0}, "on_each_pair's_order": {"agree": 12, "disagree": 2, "too_close_to_tell": 1}, "mean_difference": 0.0417, "mean_absolute_difference_as_percent_of_the_mean_size": 13.9, "mean_absolute_difference_in_changes_between_members_as_percent_of_their_mean_size": 36.8}, "ωB97M-V against r²SCAN+rVV10": {"on_each_member's_sign": {"agree": 5, "disagree": 0}, "on_each_pair's_order": {"agree": 8, "disagree": 0, "too_close_to_tell": 2}, "mean_difference": -0.008, "mean_absolute_difference_as_percent_of_the_mean_size": 2.2, "mean_absolute_difference_in_changes_between_members_as_percent_of_their_mean_size": 9.2}, "RPBE against r²SCAN+rVV10": {"on_each_member's_sign": {"agree": 2, "disagree": 4}, "on_each_pair's_order": {"agree": 10, "disagree": 3, "too_close_to_tell": 2}, "mean_difference": 1.42, "mean_absolute_difference_as_percent_of_the_mean_size": 106.5, "mean_absolute_difference_in_changes_between_members_as_percent_of_their_mean_size": 65.1}}}, {"quantity": "the reaction energy, in eV", "methods_and_checks": ["Plane-wave PAW DFT on slabs in the DFT code, with no zero-point terms. A learned potential proposed the structures, r²SCAN+rVV10 converged them, and any other method is a single point on those. This sort of step missed our check against measurements. Against 4 measured apparent activation energies, of silanes with silica's OH and of water with Al–CH₃, with zero-point terms added, r²SCAN+rVV10 was off by 0.27 eV on average (31% of their mean size), and too low in 2. On the same structures the error was 0.26 eV (30%) in HSE06-D3(BJ), 0.28 eV (33%) in rev-vdW-DF2, 0.48 eV (56%) in RPBE. Of 5 differences over 0.3 eV between those cases, r²SCAN+rVV10 had the right sign in 3, and was off by 0.45 eV (55%) on average. One reference was measured in supercritical CO₂, and one is our slope through two measured rates. No barrier of a metal precursor, or on a nitride, was checked. As a rough test of energies, one molecule's ligand exchanges in r²SCAN+rVV10 released this share of a whole cycle's measured heat, which includes the film's condensation: 72% for Al₂O₃. RPBE has no dispersion term, so can put a state that dispersion binds, as it does a large adsorbed molecule, far too high. The methods' agreement is therefore also counted without it."], "members": [{"member": "Cp", "r²SCAN+rVV10": 0.43, "HSE06-D3(BJ)": 0.24, "rev-vdW-DF2": 0.38, "RPBE": 0.49}, {"member": "EtCp", "note": "Its own record lists a doubt. In rev-vdW-DF2 and RPBE another of its products lies lower.", "r²SCAN+rVV10": 0.23, "HSE06-D3(BJ)": 0.05, "rev-vdW-DF2": 0.33, "RPBE": 0.7, "ωB97M-V": 0.02}, {"member": "acac", "note": "Its own record lists a doubt.", "r²SCAN+rVV10": 0.13, "HSE06-D3(BJ)": -0.28, "rev-vdW-DF2": 0.8, "RPBE": 0.98, "ωB97M-V": -0.18}, {"member": "dmamp", "note": "Its own record lists a doubt.", "r²SCAN+rVV10": -0.28, "HSE06-D3(BJ)": -0.7, "rev-vdW-DF2": 0.38, "RPBE": 0.35, "ωB97M-V": -0.5}, {"member": "dmap", "note": "Its own record lists a doubt. In RPBE another of its products lies lower. The program warned of one of its states in rev-vdW-DF2.", "r²SCAN+rVV10": -0.29, "HSE06-D3(BJ)": -0.71, "rev-vdW-DF2": 0.22, "RPBE": 0.38, "ωB97M-V": -0.54}, {"member": "iPr-amd", "note": "Its own record lists a doubt. In RPBE another of its products lies lower.", "r²SCAN+rVV10": -0.64, "HSE06-D3(BJ)": -0.71, "rev-vdW-DF2": -0.47, "RPBE": 0.11, "ωB97M-V": -0.7}], "agreement": {"margin": 0.03, "all methods but RPBE": {"on_each_member's_sign": {"agree": 2, "disagree": 3, "too_close_to_tell": 1}, "on_each_pair's_order": {"agree": 8, "disagree": 3, "too_close_to_tell": 4}}, "all methods": {"on_each_member's_sign": {"agree": 1, "disagree": 4, "too_close_to_tell": 1}, "on_each_pair's_order": {"agree": 7, "disagree": 4, "too_close_to_tell": 4}}, "HSE06-D3(BJ) against r²SCAN+rVV10": {"on_each_member's_sign": {"agree": 5, "disagree": 1}, "on_each_pair's_order": {"agree": 12, "disagree": 0, "too_close_to_tell": 3}, "mean_difference": -0.282, "mean_absolute_difference_as_percent_of_the_mean_size": 84.5, "mean_absolute_difference_in_changes_between_members_as_percent_of_their_mean_size": 36.7}, "rev-vdW-DF2 against r²SCAN+rVV10": {"on_each_member's_sign": {"agree": 4, "disagree": 2}, "on_each_pair's_order": {"agree": 10, "disagree": 3, "too_close_to_tell": 2}, "mean_difference": 0.343, "mean_absolute_difference_as_percent_of_the_mean_size": 108.0, "mean_absolute_difference_in_changes_between_members_as_percent_of_their_mean_size": 76.8}, "ωB97M-V against r²SCAN+rVV10": {"on_each_member's_sign": {"agree": 3, "disagree": 1, "too_close_to_tell": 1}, "on_each_pair's_order": {"agree": 9, "disagree": 0, "too_close_to_tell": 1}, "mean_difference": -0.21, "mean_absolute_difference_as_percent_of_the_mean_size": 66.9, "mean_absolute_difference_in_changes_between_members_as_percent_of_their_mean_size": 25.0}, "RPBE against r²SCAN+rVV10": {"on_each_member's_sign": {"agree": 3, "disagree": 3}, "on_each_pair's_order": {"agree": 11, "disagree": 3, "too_close_to_tell": 1}, "mean_difference": 0.572, "mean_absolute_difference_as_percent_of_the_mean_size": 171.5, "mean_absolute_difference_in_changes_between_members_as_percent_of_their_mean_size": 66.0}}}]}